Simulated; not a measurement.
{"formula": "PbZr(PO4)2", "space_group": "C2/m", "property": "band gap", "method": {"name": "HSE06, without phonons or spin–orbit coupling, but for the values that name the coupling", "program": "dft", "known_error": "In our tests on 56 compounds of Tl, Pb or Bi, HSE06 without spin–orbit coupling missed the measured gap by 0.5 eV on average, and was usually too wide."}, "notes": ["The change that spin–orbit coupling makes to the gap is from HSE06 made self-consistent with it.", "In our tests on 16 gaps under 4 eV, HSE06 with the coupling was 0.2 eV narrower than measured on average, and it can be 1 eV narrower in an ionic crystal.", "Coordinates of k are in the reciprocal axes of the conventional cell."], "values": {"band_gap_eV": 5.73, "gap_type": "indirect", "valence_top_at": "zone-boundary point k = (0.5, 0.5, −0.5)", "conduction_bottom_at": "zone-boundary point k = (1, 0, −0.5)", "least_direct_gap_eV": 5.88, "least_direct_gap_at": "zone-boundary point k = (0, 0, 0.5)", "band_gap_with_spin_orbit_eV": 5.29, "least_direct_gap_with_spin_orbit_eV": 5.35}, "structure": {"cell": {"a": 8.405, "b": 5.359, "c": 7.577, "beta": 91.63}, "sites": [["Pb", "2a", 0, 0, 0], ["Zr", "2c", 0, 0, 0.5], ["P", "4i", 0.3603, 0, 0.7295], ["O", "4i", 0.2324, 0, 0.5807], ["O", "4i", 0.2968, 0, 0.9133], ["O", "8j", 0.0348, 0.2646, 0.299]], "relaxed_in": "r²SCAN", "starting_structure": "a calculated one, made by putting other elements into a structure from the Materials Project or the Crystallography Open Database and relaxing it with the learned potential PET-OMat"}, "ground_state": {"method": "r²SCAN", "program": "dft", "energy_above_hull_meV_per_atom": 19, "band_gap_eV": 4.68, "band_gap_with_spin_orbit_eV": 4.33, "magnetic_order": "none"}, "notes_on_the_results": {"notes": ["The remaining notes are on the crystal's structure and ground state.", "Another structure of this formula, one built by analogy with a form of PbSnP₂O₈, in space group P2_1/c, lies 19 meV per atom below the crystal."]}, "run_times": {"this_property": ["HSE06 single point with band energies, 2 runs (12 atoms): 5 s (24 k-points, bands at 1 k-point) and 6 s (36 k-points, bands at 3 k-points) on 16 vCPUs (AMD EPYC).", "HSE06+SOC single point with band energies (12 atoms, 24 k-points, bands at 1 k-point): 25 s on 16 vCPUs (AMD EPYC).", "Together these used 9.6 vCPU-minutes."]}}